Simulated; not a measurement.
{"formula": "HfMnIr2", "space_group": "P4/mmm", "property": "relaxed structure and formation energy", "method": {"name": "r²SCAN", "program": "dft", "known_error": "On magnetic metals in our tests, it missed measured formation enthalpies by 0.08 eV per atom and volumes by 2% on average. Its competing phases and elements may have used any of our builds. Put on one zero, their energies agreed within 0.13 meV per atom in nine of ten, but about one magnetic run in fifty ended in another state."}, "notes": ["A learned potential took the relaxation's first steps, and DFT finished it. No distortion of lower symmetry was looked for, except any that an order of spins or orbitals brings, so the crystal may be unstable against one.", "The values with spin–orbit coupling rest on a further run, with no atom moved and the spins started along c. All the others leave it out.", "The hull is built from a list of measured and predicted phases of these elements, in the same method. Most of those were relaxed by a learned potential and then loosely by DFT, which in a few left the potential's cell as it was.", "In our tests the cohesive energies of 22 transition metals missed by 0.4 eV per atom on average, and a compound carries its elements' errors in proportion.", "The states at the Fermi level are averaged over about 0.1 eV.", "The formation energy is relative to hcp Hf, antiferromagnetic δ-Mn (lower in r²SCAN than its usual form) and fcc Ir.", "r²SCAN can give a metal moments that are too large, or that the real one lacks, and can choose the wrong order."], "values": {"formation_energy_eV_per_atom": -0.838, "energy_above_hull_meV_per_atom": 0, "cohesive_energy_eV_per_atom": 6.8, "band_gap_eV": 0.0, "states_at_fermi_level_per_eV_per_atom": 0.29, "unenhanced_sommerfeld_coefficient_mJ_per_K2_per_mol_of_atoms": 0.68, "density_g_per_cm3": 16.46, "volume_Å3_per_atom": 15.58, "magnetic_order": "antiferromagnetic", "kind_of_order_is_decided_in_this_method": true, "net_moment_μB_per_formula_unit": 0.0, "formation_energy_with_spin_orbit_eV_per_atom": -0.831, "band_gap_with_spin_orbit_eV": 0.0, "states_at_fermi_level_with_spin_orbit_per_eV_per_atom": 0.3, "dimensions_of_bonding": 3, "is_polar": false, "nearest_neighbours_Å": {"Hf–Ir": 2.75, "Mn–Ir": 2.75}, "neighbours": {"Hf": "8 Ir at 2.75 Å and 4 Mn at 2.95 Å [cuboctahedron]", "Mn": "8 Ir at 2.75 Å and 4 Hf at 2.95 Å [cuboctahedron]", "Ir": "4 Hf at 2.75 Å, 4 Mn at 2.75 Å and 4 Ir at 2.95 Å [cuboctahedron]"}, "shortest_distances_of_other_pairs_Å": {"Hf–Hf": 3.57, "Mn–Mn": 3.57}, "lowest_mixture_of_other_formulas": [{"formula": "HfIr2", "space_group": "I4_1/amd", "share_of_atoms": 0.375, "formation_energy_eV_per_atom": -0.923, "structure_is_from": "OQMD"}, {"formula": "Mn2Ir", "space_group": "Cmcm", "share_of_atoms": 0.375, "formation_energy_eV_per_atom": -0.408, "structure_is_from": "Alexandria"}, {"formula": "HfIr", "space_group": "Cmcm", "share_of_atoms": 0.25, "formation_energy_eV_per_atom": -1.053, "structure_is_by_analogy": true}], "energy_above_that_mixture_meV_per_atom": -76}, "structure": {"cell": {"a": 4.178, "c": 3.57}, "sites": [["Hf", "1a", 0, 0, 0], ["Mn", "1c", 0.5, 0.5, 0], ["Ir", "2e", 0, 0.5, 0.5]], "relaxed_in": "r²SCAN", "before_relaxation": {"source": "a calculated one from the Open Quantum Materials Database", "space_group": "P4/mmm", "cell": {"a": 4.184, "c": 3.581}, "sites": [["Hf", "1a", 0, 0, 0], ["Mn", "1c", 0.5, 0.5, 0], ["Ir", "2e", 0, 0.5, 0.5]]}}, "notes_on_the_results": {"notes": ["Another structure of this formula, one from the Materials Project in space group Fm-3m, lies 30 meV per atom above the crystal.", "The relaxed crystal is itself among the listed phases, one from OQMD."]}, "run_times": {"relaxation_and_ground_state": ["The learned potential PET-OMat, first guess at the structure, which DFT may not use (4 atoms): 9 s on 4 vCPUs (AMD EPYC).", "r²SCAN single point, 24 runs (spin-polarised): from 6 s (4 atoms, 504 k-points, light settings) to 32 s (16 atoms, 112 k-points, light settings) on 4 vCPUs, summing to 5.4 min.", "r²SCAN single point, 2 runs (spin-polarised): 11 s (8 atoms, 700 k-points) and 12 s (16 atoms, 128 k-points, light settings) on 16 vCPUs (AMD EPYC).", "r²SCAN relaxation (4 atoms, 588 k-points, spin-polarised, 6 steps): 24 s on 4 vCPUs (Intel Xeon).", "r²SCAN relaxation, 3 runs (spin-polarised): from 20 s (8 atoms, 288 k-points, 7 steps) to 22 s (8 atoms, 700 k-points, 4 steps) on 16 vCPUs (AMD EPYC), summing to 64 s.", "r²SCAN single point with band energies (8 atoms, 700 k-points, bands at 314 k-points, spin-polarised): 21 s on 16 vCPUs (AMD EPYC).", "r²SCAN single point with density of states (8 atoms, 160 k-points, 1,280-point k-mesh for the density of states, spin-polarised): 14 s on 16 vCPUs (AMD EPYC).", "r²SCAN+SOC single point with density of states (8 atoms, 160 k-points, 1,280-point k-mesh for the density of states): 53 s on 16 vCPUs (AMD EPYC).", "Together these used 70 vCPU-minutes."]}}